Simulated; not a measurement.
{"formula": "SrMoO4", "space_group": "I4_1/a", "property": "the electronic and static permittivities, Born charges and optical vibrations at Γ", "method": {"name": "the dielectric response, starting from the crystal as relaxed in LDA", "program": "our DFT code", "run_in": "LDA", "as_run": ["Our DFT code calculated the response to a field and the vibrations at Γ by perturbation theory in LDA, for the relaxed crystal."], "by_quantity": ["birefringence: LDA, of the electrons alone, at long wavelengths; in size", "refractive index: LDA, of the electrons alone, at long wavelengths"], "in_general": "Perturbation theory gives the electronic permittivity and, except in most magnets, the Born charges. Where it can't take the ground state's functional, another stands in. Harmonic vibrations give the ions' part. Against measurements, r²SCAN's electronic permittivity was typically 5% off (HSE06's 2%), at worst 31% high or 66% low, and the top frequency 3%. Across 120 crystals, r²SCAN's static permittivity was typically 4% off below 20, and 21% above. Our DFT code gives the electrons' response and force constants. A repeat uses VASP. Our own scripts take slopes where runs give only forces or Berry phases, impose symmetry and sum rules, find the modes, and apply Gonze and Lee's formulas."}, "notes": ["Our DFT code calculated the response to a field and the vibrations at Γ by perturbation theory in LDA, for the relaxed crystal."], "structure": {"origin_choice": 2, "cell": {"a": 5.316, "c": 11.643}, "sites": [["Sr", "4a", 0, 0.25, 0.125], ["Mo", "4b", 0, 0.25, 0.625], ["O", "16f", 0.1458, 0.0142, 0.7088]], "relaxed_in": "LDA", "starting_structure": "a measured one from the Crystallography Open Database"}, "values": {"electronic_permittivity": 3.88, "static_permittivity": 9.8, "refractive_index": 1.971, "birefringence": 0.012, "lowest_optical_vibration_at_Γ_in_cm⁻¹": 87, "highest_vibration_at_Γ_without_the_longitudinal_shift_in_cm⁻¹": 900, "highest_vibration_at_Γ_with_the_longitudinal_shift_in_cm⁻¹": 919}, "notes_on_the_results": {"notes": ["Electronic permittivity ε∞, with the ions held: 3.87 in the plane of a and b and 3.92 along c, with a mean of 3.88. Well below the gap and above the vibrations, the mean gives a refractive index of 1.971, and the birefringence is 0.012, with the higher index for a field along c.", "Born charges in e, as means over directions: Sr +2.92, Mo +4.36, O −1.82 (principal values −3.28, −1.17 and −1.01).", "Static permittivity, with the ions free and the cell held: 10.6 in the plane of a and b and 8.41 along c, with a mean of 9.85. Of the 5.97 that the ions add to the mean, 2.14 comes from the vibration at 129 cm⁻¹ (kinetic energy 87% O and 13% Sr), 1.24 from that at 175 cm⁻¹ (51% Sr, 28% Mo and 21% O) and 0.65 from that at 816 cm⁻¹ (79% O and 21% Mo). The polar vibrations' mean frequency, weighted by what each adds and taken over inverse squares, is 172 cm⁻¹.", "Optical vibrations at Γ, without the longitudinal shift, run from 87 to 900 cm⁻¹, and number 33. The lowest one's kinetic energy is 66% Mo, 23% O and 12% Sr, and the highest one's 100% O. With the field that a long polar wave brings, the highest frequency in any direction is 919 cm⁻¹, and that vibration's kinetic energy is 79% O and 20% Mo."]}, "run_times": {"this_calculation": ["Our DFT code, LDA DFPT Γ-point phonons, permittivity and Born charges with their ground state (12 atoms, 75 k-points): 42 s on 16 vCPUs (Intel Xeon)."]}}